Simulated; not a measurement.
{"material": "CaAu2", "space_group": "Imma (74)", "method": "Plane-wave PAW DFT in our DFT code, on a perfect, fully ordered crystal, which may really be disordered, or stable only at another pressure or temperature. The main method, r²SCAN, relaxed it at 0 K within its space group, and searched its primitive cell for a lower electronic or magnetic state. Its Fermi surface is in r²SCAN, PBEsol, LAK (the meta-GGA of Lebeda, Aschebrock and Kümmel), HSE06 and r²SCAN with spin–orbit coupling, all from that structure and any moments, with no further search. Spin–orbit coupling is left out unless it's named. The interpolated bands were cut into sheets at a row of energies, for a thermal mean at 295 K, and Chambers's formula was summed over the electrons' semiclassical orbits on them, without magnetic breakdown. Except in any section on phonons, the scattering isn't calculated. Every state is assumed to have either the same mean free path λ or the same relaxation time, whose size then cancels from the weak-field Hall coefficient. In r²SCAN, PBEsol, LAK, HSE06 and r²SCAN with spin–orbit coupling the sheets are the program's coarser ones, since the run with the usual ones failed. The Hall tensors for assumed scattering in r²SCAN, PBEsol, LAK, HSE06 and r²SCAN with spin–orbit coupling, at 295 K, and any bands' parts of them, come instead from further runs, in which our own code summed the weak-field limit of Chambers's formula over the sheets' triangles, with no orbits. Those sheets were cut at the usual accuracy, though in PBEsol and r²SCAN with spin–orbit coupling without the program's optional refinement.", "definitions": "The Hall tensor R is that of E = (R B) × J, and is negative for electrons. Its mean is a third of its trace. The Hall density is 1/|eR|, from that mean, and counts the carriers only for a single round pocket. ρλ is the resistivity times an equal path, and its mean is that of the mean conductivity. The Hall mobility is the size of the mean R over the mean resistivity, so in an anisotropic metal it mixes directions. It's left out where the anisotropy is extreme, or puts it above the mobility for every choice of axes. The ballistic conductance is per area of the named plane. x lies along a, y in the plane of a and b, and z at right angles to both.", "tests": "Our tests, as shares of a Hall tensor's largest component (or of 0.5e-10 m³/C, if that is more), for assumed scattering: in the main method, finer meshes and sheets moved about 4,000 metals' tensors at 0 K by a median 0.3%, about one in 100 by over 10%, and the worst by 56%. Our own sum over the triangles stands in for the orbits where the usual sheets failed, where ρλ differs over tenfold between directions, or where the tensors at 0 and 295 K lie very far apart. In PBEsol, VASP with BoltzTraP2 repeated 131 cells of up to 8 atoms within a median 2.5% for equal paths and 5% for equal times, though a tenth were over about 20% off, and the worst 73%. The finer settings moved the mean transverse magnetoresistance at 100 T nm by a median 0.3% of itself and up to 20%, where it's over 0.001%. HSE06's k-mesh is twice as coarse as the others', and neither it nor the phonons' meshes were tested.", "lab_check": "Our Hall coefficients missed their lab check, which was fixed beforehand for equal paths. In 15 nonmagnetic compounds at room temperature, two of them silicides and none an aluminide, the main method's differed from the measured ones by a median 59%, with one sign wrong, and 5 of 14 elements' signs were wrong too. For equal times the compounds' differed by 57%, with no sign wrong. With the phonons' own scattering they differed by 39%, with no sign wrong, in the 14 that gave a value. Most of the measurements are of films or were read off figures, and three doubtful ones were left out. Other studies of three of our worst misses, which we looked for only afterwards, differ from those used by up to tenfold and lie nearer to ours, so these figures may overstate our errors up to twofold.", "series": ["The Au–Ca system: Hall coefficients", "Crystals in Imma with 2 Ca and 4 X in the primitive cell: Hall coefficients"], "with_the_phonons'_scattering": "Its phonons weren't calculated, so its stability is unchecked too.", "Hall_coefficient_at_295_K_for_assumed_scattering_1e-10_m3_C": {"r²SCAN": {"equal_mean_free_paths": {"field along a": -5.27, "field along b": -2.03, "field along c": -3.18, "mean": -3.49}, "equal_relaxation_times": {"field along a": -3.87, "field along b": -1.04, "field along c": -2.17, "mean": -2.36}}, "PBEsol": {"equal_mean_free_paths": {"field along a": -5.95, "field along b": -2.11, "field along c": -3.1, "mean": -3.72}, "equal_relaxation_times": {"field along a": -4.15, "field along b": -1.51, "field along c": -2.2, "mean": -2.62}}, "LAK": {"equal_mean_free_paths": {"field along a": -4.37, "field along b": -1.95, "field along c": -3.3, "mean": -3.21}, "equal_relaxation_times": {"field along a": -3.65, "field along b": -0.812, "field along c": -2.26, "mean": -2.24}}, "HSE06": {"equal_mean_free_paths": {"field along a": -6.34, "field along b": -2.06, "field along c": -3.02, "mean": -3.81}, "equal_relaxation_times": {"field along a": -4.08, "field along b": -1.16, "field along c": -1.99, "mean": -2.41}}, "r²SCAN with spin–orbit coupling": {"equal_mean_free_paths": {"field along a": -5.77, "field along b": -2.0, "field along c": -3.15, "mean": -3.64}, "equal_relaxation_times": {"field along a": -4.15, "field along b": -1.21, "field along c": -2.17, "mean": -2.51}}}, "its_mean_for_equal_paths": {"sign": "All 5 methods with a value have it negative, though they share that assumption.", "range_across_methods_1e-10_m3_C": 0.6, "as_percent_of_their_mean_size": 17.0}, "from_that_mean": {"r²SCAN": {"sign": "as of electrons", "Hall_density_1e22_per_cm3": 1.79, "Hall_density_per_atom": 0.4, "Hall_mobility_for_each_nm_of_path_cm2_V_s": 2.22}, "PBEsol": {"sign": "as of electrons", "Hall_density_1e22_per_cm3": 1.68, "Hall_density_per_atom": 0.375, "Hall_mobility_for_each_nm_of_path_cm2_V_s": 2.4}, "LAK": {"sign": "as of electrons", "Hall_density_1e22_per_cm3": 1.95, "Hall_density_per_atom": 0.436, "Hall_mobility_for_each_nm_of_path_cm2_V_s": 1.98}, "HSE06": {"sign": "as of electrons", "Hall_density_1e22_per_cm3": 1.64, "Hall_density_per_atom": 0.367, "Hall_mobility_for_each_nm_of_path_cm2_V_s": 2.5}, "r²SCAN with spin–orbit coupling": {"sign": "as of electrons", "Hall_density_1e22_per_cm3": 1.71, "Hall_density_per_atom": 0.383, "Hall_mobility_for_each_nm_of_path_cm2_V_s": 2.27}}, "by_band_in_r²SCAN_for_equal_paths": {"about": "The bands near the Fermi level, upwards in energy, but for those with next to no part. Two that a screw axis sticks together on a face of the zone count as one.", "bands": [{"percent_of_the_conductivity": 41.1, "part_of_the_mean_Hall_coefficient_1e-10_m3_C": 1.53}, {"percent_of_the_conductivity": 53.2, "part_of_the_mean_Hall_coefficient_1e-10_m3_C": -3.4}, {"percent_of_the_conductivity": 5.7, "part_of_the_mean_Hall_coefficient_1e-10_m3_C": -1.62}]}, "magnetoresistance": {"about": "The rise of the resistivity in a field, in % and to no finer than 0.001, for equal paths. It depends only on the field times the path. A mean is over fields and currents along x, y and z. These values have no lab check.", "transverse_mean": {"r²SCAN": {"100 T nm": 2.5, "1000 T nm": 48.0}, "PBEsol": {"100 T nm": 2.5, "1000 T nm": 49.0}, "LAK": {"100 T nm": 2.5, "1000 T nm": 48.0}, "HSE06": {"100 T nm": 2.6, "1000 T nm": 49.0}, "r²SCAN with spin–orbit coupling": {"100 T nm": 2.3, "1000 T nm": 47.0}}, "longitudinal_mean": {"r²SCAN": {"100 T nm": 1.4, "1000 T nm": 22.0}, "PBEsol": {"100 T nm": 1.4, "1000 T nm": 22.0}, "LAK": {"100 T nm": 1.3, "1000 T nm": 20.0}, "HSE06": {"100 T nm": 1.5, "1000 T nm": 24.0}, "r²SCAN with spin–orbit coupling": {"100 T nm": 1.2, "1000 T nm": 21.0}}, "in_r²SCAN_at_100_T_nm": {"field along x": {"current along x": 1.0, "current along y": 2.1, "current along z": 1.9}, "field along y": {"current along x": 1.7, "current along y": 1.7, "current along z": 3.4}, "field along z": {"current along x": 2.9, "current along y": 3.1, "current along z": 1.3}}}, "Fermi_surface": {"r²SCAN": {"rho_lambda_1e-16_ohm_m2": {"along a": 12.8, "along b": 22.0, "along c": 15.0, "mean": 15.8}, "mean_speed_1e5_m_s": 9.15, "ballistic_conductance_1e15_S_m2": {"(001)": 0.484, "(100)": 0.522, "(010)": 0.37, "(110)": 0.515, "(101)": 0.519, "(011)": 0.431, "(111)": 0.506}}, "PBEsol": {"rho_lambda_1e-16_ohm_m2": {"along a": 12.5, "along b": 21.1, "along c": 15.2, "mean": 15.5}, "mean_speed_1e5_m_s": 8.74, "ballistic_conductance_1e15_S_m2": {"(001)": 0.484, "(100)": 0.532, "(010)": 0.381, "(110)": 0.526, "(101)": 0.528, "(011)": 0.436, "(111)": 0.515}}, "LAK": {"rho_lambda_1e-16_ohm_m2": {"along a": 13.2, "along b": 23.2, "along c": 15.0, "mean": 16.2}, "mean_speed_1e5_m_s": 9.25, "ballistic_conductance_1e15_S_m2": {"(001)": 0.477, "(100)": 0.508, "(010)": 0.354, "(110)": 0.497, "(101)": 0.505, "(011)": 0.421, "(111)": 0.491}}, "HSE06": {"rho_lambda_1e-16_ohm_m2": {"along a": 12.3, "along b": 20.7, "along c": 14.8, "mean": 15.2}, "mean_speed_1e5_m_s": 10.4, "ballistic_conductance_1e15_S_m2": {"(001)": 0.497, "(100)": 0.543, "(010)": 0.392, "(110)": 0.535, "(101)": 0.539, "(011)": 0.446, "(111)": 0.525}}, "r²SCAN with spin–orbit coupling": {"rho_lambda_1e-16_ohm_m2": {"along a": 12.9, "along b": 22.5, "along c": 15.5, "mean": 16.1}, "mean_speed_1e5_m_s": 8.7, "ballistic_conductance_1e15_S_m2": {"(001)": 0.473, "(100)": 0.516, "(010)": 0.361, "(110)": 0.508, "(101)": 0.512, "(011)": 0.421, "(111)": 0.498}}}, "at_0_K": {"Hall_coefficient_1e-10_m3_C": {"r²SCAN": {"equal_mean_free_paths": {"field along a": -5.81, "field along b": -1.96, "field along c": -3.25, "mean": -3.67}, "equal_relaxation_times": {"field along a": -3.9, "field along b": -1.03, "field along c": -2.19, "mean": -2.37}}}, "largest_change_of_a_component_with_finer_meshes_and_sheets_in_r²SCAN": {"equal_mean_free_paths": {"1e-10_m3_C": 0.053, "percent_of_the_largest_component": 0.9}, "equal_relaxation_times": {"1e-10_m3_C": 0.024, "percent_of_the_largest_component": 0.6}}}, "copper_calculated_likewise": {"Hall_coefficient_at_295_K_1e-10_m3_C": {"with_the_phonons'_scattering": {"r²SCAN": -0.399, "PBEsol": -0.389, "RPBE": -0.477}, "equal_mean_free_paths": {"r²SCAN": -0.357, "PBEsol": -0.358, "LAK": -0.35, "HSE06": -0.375}, "equal_relaxation_times": {"r²SCAN": -0.452, "PBEsol": -0.453, "LAK": -0.444, "HSE06": -0.472}}, "transverse_magnetoresistance_at_100_T_nm_percent": {"r²SCAN": 0.027, "PBEsol": 0.027, "LAK": 0.027, "HSE06": 0.028}}, "structure_in_r²SCAN": {"conventional_cell": {"lengths_A": [4.5971, 7.079, 8.2452], "angles_deg": [90.0, 90.0, 90.0]}, "primitive_vectors_A": [[-2.2985, 3.5395, 4.1226], [2.2985, -3.5395, 4.1226], [2.2985, 3.5395, -4.1226]], "fractional_sites": [["Ca", 0.2921, 0.0421, 0.25], ["Ca", 0.7079, 0.9579, 0.75], ["Au", 0.7008, 0.6608, 0.04], ["Au", 0.1208, 0.6608, 0.46], ["Au", 0.8792, 0.3392, 0.54], ["Au", 0.2992, 0.3392, 0.96]]}, "run_times": ["r²SCAN relaxation of the crystal, with a search for lower electronic states, in our DFT code (6 atoms): 598 s on 32 vCPUs (AMD EPYC 9755).", "r²SCAN Fermi sheets at 295 K, with their orbits in a magnetic field, in our DFT code, in which at least one calculation stopped for want of memory: 56 s on 16 vCPUs (AMD EPYC).", "r²SCAN Fermi sheets at 295 K, with their orbits in a magnetic field, in our DFT code (6 atoms): 113 s on 16 vCPUs (AMD EPYC).", "r²SCAN Fermi sheets at 0 K, with their orbits in a magnetic field, in our DFT code, 2 runs (6 atoms): 63 to 76 s each on 16 vCPUs (AMD EPYC 9R45, Intel Xeon).", "PBEsol Fermi sheets at 295 K, with their orbits in a magnetic field, in our DFT code, in which at least one calculation stopped for want of memory: 63 s on 16 vCPUs (Intel Xeon).", "PBEsol Fermi sheets at 295 K, with their orbits in a magnetic field, in our DFT code (6 atoms): 146 s on 16 vCPUs (Intel Xeon).", "LAK Fermi sheets at 295 K, with their orbits in a magnetic field, in our DFT code, in which at least one calculation stopped for want of memory: 107 s on 16 vCPUs (Intel Xeon).", "LAK Fermi sheets at 295 K, with their orbits in a magnetic field, in our DFT code (6 atoms): 220 s on 16 vCPUs (AMD EPYC 9755).", "HSE06 Fermi sheets at 295 K, with their orbits in a magnetic field, in our DFT code, in which at least one calculation stopped for want of memory: 110 s on 16 vCPUs (AMD EPYC).", "HSE06 Fermi sheets at 295 K, with their orbits in a magnetic field, in our DFT code (6 atoms): 283 s on 16 vCPUs (Intel Xeon).", "r²SCAN with spin–orbit coupling Fermi sheets at 295 K, with their orbits in a magnetic field, in our DFT code, in which at least one calculation stopped for want of memory: 177 s on 16 vCPUs (AMD EPYC).", "r²SCAN with spin–orbit coupling Fermi sheets at 295 K, with their orbits in a magnetic field, in our DFT code (6 atoms): 97 s on 16 vCPUs (AMD EPYC).", "r²SCAN Fermi sheets at 295 K, for the sum over their triangles, in our DFT code, 2 runs (6 atoms): 43 to 294 s each on 16 vCPUs (AMD EPYC).", "PBEsol Fermi sheets at 295 K, for the sum over their triangles, in our DFT code (6 atoms): 99 s on 16 vCPUs (Intel Xeon).", "LAK Fermi sheets at 295 K, for the sum over their triangles, in our DFT code, 2 runs (6 atoms): 93 to 704 s each on 16 vCPUs (Intel Xeon).", "HSE06 Fermi sheets at 295 K, for the sum over their triangles, in our DFT code, 2 runs (6 atoms): 112 to 1,208 s each on 16 vCPUs (AMD EPYC).", "r²SCAN with spin–orbit coupling Fermi sheets at 295 K, for the sum over their triangles, in our DFT code (6 atoms): 149 s on 16 vCPUs (AMD EPYC)."]}